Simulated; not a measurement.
{"formula": "La2OSe2", "space_group": "Pnma", "property": "surface energy and band edges", "of": {"face": "(1 0 0)", "termination": "Se, with La at 0.08 Å beneath it as cut"}, "method": {"name": "r²SCAN+rVV10 on a slab, with HSE06 for the band edges that are marked so", "program": "dft", "known_error": "In our tests on ten faces, ionisation energies were on average 0.4 eV off in HSE06 and 0.8 in r²SCAN, and up to 1.1 and 1.7 too low (MgO), and seven faces' affinities 0.3 and 0.4 eV off on average, and up to 0.9 and 1.2; the surface energy is untested."}, "notes": ["The cut breaks 6.5 La–Se (3.02 Å) bonds per nm², for the two new faces together.", "The slab is bare and stoichiometric. A learned potential (PET-OMat) chose its cut and starting positions, from which r²SCAN+rVV10 relaxed it, with its middle held. A reconstruction may have been missed.", "The remaining notes are on the crystal's structure and ground state.", "The gap in r²SCAN+rVV10 is typically 20 to 30% too narrow, by our tests."], "caution": "The crystal's structure or ground state is in some doubt; see the notes after the results.", "structure": {"cell": {"a": 16.381, "b": 4.173, "c": 7.355}, "sites": [["La", "4c", 0.0367, 0.25, 0.2003], ["La", "4c", 0.1686, 0.25, 0.7588], ["O", "4c", 0.0329, 0.25, 0.8697], ["Se", "4c", 0.3265, 0.25, 0.5463], ["Se", "4c", 0.3953, 0.25, 0.008]], "relaxed_in": "r²SCAN+rVV10", "starting_structure": "a calculated one from the Alexandria database", "slab": {"atoms": 40, "thickness_A": 32.8, "surface_cell": {"a": 4.17, "b": 7.36, "gamma": 90.0}}}, "values": {"surface_energy_J_per_m2": 0.59, "ionisation_energy_eV": 4.75, "electron_affinity_eV": 2.64, "ionisation_energy_hse06_eV": 4.99, "electron_affinity_hse06_eV": 2.44, "gap_at_face_eV": 2.11, "tensile_surface_stress_averaged_over_directions_N_per_m": 0.1, "outer_atoms_move_out_from_slab_middle_A": {"Se": 0.08}}, "ground_state": {"method": "r²SCAN+rVV10", "program": "dft", "energy_above_hull_meV_per_atom": 5, "magnetic_order": "none"}, "notes_on_the_results": {"notes": ["The remaining notes are on the crystal's structure and ground state.", "Another structure of this formula, one from the Materials Project in space group P2_1/c, lies 5 meV per atom below the crystal."]}, "run_times": {"this_property": ["The learned potential PET-OMat, first guess at the structure, which DFT may not use (20 atoms): 8 s on 4 vCPUs (AMD EPYC).", "The learned potential PET-OMat, screening and relaxations of candidate slabs, 3 runs (at most 128 atoms): from 75 s (1 face) to 8.3 min (14 faces) on 16 vCPUs (AMD EPYC), summing to 11 min.", "r²SCAN+rVV10 relaxation in a fixed cell, 6 runs (cell with vacuum): from 23 s (20 atoms, 12 k-points, 6 steps) to 97 s (60 atoms, 4 k-points, 7 steps) on 16 vCPUs, summing to 4.9 min.", "r²SCAN+rVV10 single point, 6 runs: from 39 s (20 atoms, 6 k-points, cell with vacuum) to 79 s (40 atoms, 3 k-points, cell with vacuum) on 4 vCPUs (Intel Xeon), summing to 5.9 min.", "r²SCAN+rVV10 single point, 6 runs (cell with vacuum): from 15 s (40 atoms, 3 k-points) to 72 s (40 atoms, 10 k-points) on 16 vCPUs (Intel Xeon), summing to 4.8 min.", "r²SCAN+rVV10 single point with band energies, 3 runs (cell with vacuum): from 2.0 min (40 atoms, 15 k-points, bands at 26 k-points) to 4.0 min (60 atoms, 10 k-points, bands at 21 k-points) on 16 vCPUs (Intel Xeon), summing to 9.3 min.", "r²SCAN+rVV10 single point with band energies, 2 runs (20 atoms, bands at 1 k-point): 36 s (24 k-points) and 39 s (18 k-points) on 4 vCPUs (Intel Xeon).", "HSE06 single point (20 atoms, 24 k-points): 50 s on 32 vCPUs (Intel Xeon).", "HSE06 single point, 3 runs (cell with vacuum): from 74 s (20 atoms, 6 k-points) to 3.2 min (40 atoms, 3 k-points) on 16 vCPUs (Intel Xeon), summing to 6.3 min.", "Together these used 11 vCPU-hours.", "These runs were for 3 cuts of its faces together."]}}